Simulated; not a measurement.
{"formula": "ErNi4Cd", "space_group": "F-43m", "property": "phonon-limited electrical resistivity", "method": {"name": "Harmonic phonons and their coupling to the electrons by linear response in r²SCAN, without spin–orbit coupling, and then the Boltzmann equation, whose result our own script scales to the converged plasma energy", "program": "our DFT code", "known_error": "In our tests it gave 0.35 to 1.6 times the measured resistivities of 37 compounds, and typically 0.85 times, but no crystal in those tests has 4f moments."}, "notes": ["The mesh of phonons stands for a supercell 12 Å wide. The electrons' smearing of 0.4 eV, with which the phonons were calculated, can hide a weak charge-density wave. For the sums over the Fermi surface, the phonons and their coupling were interpolated onto a much denser mesh.", "The wire is a square one along an edge of the cubic cell, whose walls scatter every electron diffusely. Wires in other directions may differ: in our two tests on cubic metals, they gave up to 7% more in NiAl, and about twice as much in ReO₃.", "The 4f moments of Er, which would scatter the carriers too, are left out.", "In our tests on 20 superconductors, λ in r²SCAN was typically 1.5 times the value inferred from experiment.", "The remaining notes are on the crystal's structure and ground state.", "Er is calculated as trivalent, with its 4f electrons held in the core, so their moment and levels are left out. Its PAW file is pslibrary's, regenerated with an added f projector that was set by agreement with VASP."], "caution": "Some of these results are doubtful; see the notes after them.", "values": {"resistivity_300K_microohm_cm": 12, "resistivity_rise_300K_percent_per_K": 0.37, "resistivity_77K_microohm_cm": 1.7, "resistivity_of_8nm_wire_along_best_of_three_axes_300K_microohm_cm": 31, "current_weighted_mean_free_path_300K_nm": 11, "drude_lifetime_300K_fs": 29, "electronic_thermal_conductivity_by_wiedemann_franz_300K_W_per_m_K": 61, "plasma_energy_eV": 3.7, "root_mean_square_fermi_speed_1e6_m_per_s": 0.35, "states_of_both_spins_at_fermi_level_per_eV_per_atom": 0.62, "electron_phonon_coupling_lambda": 0.14, "transport_electron_phonon_coupling": 0.15, "phonon_energy_below_which_half_of_the_transport_coupling_lies_meV": 18, "phonon_energy_below_which_half_of_the_resistivity_at_77K_lies_meV": 18}, "structure": {"cell": {"a": 6.927}, "sites": [["Er", "4a", 0, 0, 0], ["Ni", "16e", 0.624, 0.624, 0.624], ["Cd", "4c", 0.25, 0.25, 0.25]], "relaxed_in": "r²SCAN", "starting_structure": "a calculated one from the Materials Project"}, "ground_state": {"method": "r²SCAN", "program": "our DFT code", "energy_above_hull_meV_per_atom": 0, "magnetic_order_without_4f_moments": "none", "kind_of_order_is_decided_in_this_method": false}, "notes_on_the_results": {"notes": ["The density of states is averaged over much less than 0.1 eV, and a mean over that range differs from it.", "In μΩ cm, the resistivity is 1207 times the transport coupling, λ_tr, over the square of the plasma energy in eV, times 0.95 for how fully 300 K excites the phonons, and times 0.97 for the rest: the current favours the states that scatter least, and the bands change within kT of the Fermi level. The rise with temperature and the value at 77 K are by Ziman's formula, which at 77 K lay 10 to 80% above the full Boltzmann equation in our tests.", "The mean free path isn't scaled to the converged plasma energy, and its convergence with the mesh for the Fermi surface wasn't checked. With an eighth of the points on the mesh for the Fermi surface, the resistivity comes out 3% lower, and the wire's differs by 1%. The full mesh's density of states is within 3% of the converged one. The phonons' own mesh wasn't refined. At q = (0.5, 0.5, 0.5) in the reciprocal axes of the cell that is given, where a distortion would double the primitive cell, the phonons are merely interpolated, so an instability there could be missed.", "The remaining notes are on the crystal's structure and ground state.", "A rougher run with a net moment of 1 μB held in the primitive cell lay 6.0 meV per atom lower, so a state with moments probably lies lower."]}, "run_times": {"this_property": ["Our DFT code, r²SCAN single point, 2 runs (6 atoms): 5 s (10×10×10 k-mesh) and 9 s (5×5×5 k-mesh) on 4 vCPUs.", "Our DFT code, r²SCAN relaxation (6 atoms, 8×8×8 k-mesh, 4 steps): 22 s on 4 vCPUs (Intel Xeon).", "Our DFT code, r²SCAN DFPT electron–phonon coupling with its ground state, Boltzmann resistivity and Eliashberg equations (6 atoms, 432 k-points, 16-point q-mesh, 8,192-point fine k- and q-mesh): 9.3 min on 16 vCPUs (AMD EPYC).", "Together these used 2.5 vCPU-hours."]}}